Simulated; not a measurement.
{"formula": "Ba5SrPd", "space_group": "Immm", "property": "magnetic ground state among collinear orders", "method": {"name": "r²SCAN", "program": "dft", "known_error": "On metals with no moment on V to Ni or in an f shell in our tests, it told rightly whether a magnet has a net moment or is an antiferromagnet in 4 of 7, gave moments to 7 of 18 that have no magnetic order, and made weak magnets' moments several times too large. Its competing phases and elements may have used any of our builds. Put on one zero, their energies agreed within 0.13 meV per atom in nine of ten, but about one magnetic run in fifty ended in another state."}, "notes": ["The moments are spins alone, and a site's is that within a sphere whose radius is about 0.4 of its atom's shortest bond.", "A label such as Ba1 counts that element's sites, in the structure's order.", "The polarisation is averaged over about 0.1 eV.", "r²SCAN can give a metal moments that are too large, or that the real one lacks, and can choose the wrong order."], "caution": "Some of these results are doubtful; see the notes after them.", "structure": {"cell": {"a": 6.773, "b": 8.814, "c": 13.403}, "sites": [["Ba", "2a", 0, 0, 0], ["Ba", "8l", 0, 0.2514, 0.3396], ["Sr", "2d", 0.5, 0, 0.5], ["Pd", "2b", 0, 0.5, 0.5]], "relaxed_in": "r²SCAN", "starting_structure": "a calculated one from the Alexandria database"}, "values": {"magnetic_order": "ferrimagnetic", "kind_of_order_is_decided_in_this_method": true, "net_moment_μB_per_formula_unit": 0.01, "magnetisation_T": 0.0, "site_moments_μB": {"Ba1": -0.04, "Sr": -0.08}, "spin_polarisation_at_fermi_level_percent": 37, "list_of_orders": [{"order": "weak moments", "energy_meV_per_magnetic_atom": 0}, {"order": "no moments", "energy_meV_per_magnetic_atom": 151}]}, "ground_state": {"method": "r²SCAN", "program": "dft", "energy_above_hull_meV_per_atom": 48}, "notes_on_the_results": {"notes": ["By their coarse meshes of k-points, the list's energies can be several meV off.", "The crystal's relaxation began in space group C2/c with 14 atoms in the primitive cell, and ended within 0.03 Å of the higher symmetry of space group Immm.", "The sites' moments are largely cancelled by an opposed spin that is spread over the other atoms and between them.", "This is the lowest state found from two collinear starts. The list's distances and energies, per Sr, are from rougher runs with fewer k-points, on the structure relaxed from parallel spins. With the two compared states relaxed and with the full k-points, the best other state whose large spins aren't parallel, which has no moments, lies 142 meV per Sr higher."]}}